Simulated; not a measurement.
{"formula": "Mn2AgAl3", "space_group": "P4/mmm", "property": "magnetic moments under pressure", "method": {"name": "r²SCAN, from cells of slightly less and more volume with the shape and atoms relaxed, at 0 K", "program": "dft", "known_error": "In our tests of r²SCAN on three strongly magnetic metals, the net moment's fall with pressure was within 12% of the measured one in two of them, but three times too small in YFe₂, and in 29 crystals whose d ln m/d ln V was 1 or more, another meta-GGA found no magnetic order in half, and typically differed by a factor of two in the rest."}, "notes": ["r²SCAN can give V, Cr or Mn moments that are too large, or that the real metal lacks, and may then make it far too soft. In one test, on ten metals in which a third or more of the atoms were of those elements and had at least 1 μB, three bulk moduli were 24 to 43% below the measured ones, and the rest within 18%.", "The remaining notes are on the crystal's structure and ground state.", "r²SCAN can give a metal moments that are too large, or that the real one lacks, and can choose the wrong order.", "r²SCAN's large moments on Mn made several metals' volumes over 5% too large in our tests."], "values": {"log_moment_slope_with_log_volume": 1.08, "hydrostatic_bulk_modulus_GPa": 101}, "structure": {"cell": {"a": 2.812, "c": 11.074}, "sites": [["Mn", "2g", 0, 0, 0.3406], ["Ag", "1a", 0, 0, 0], ["Al", "1d", 0.5, 0.5, 0.5], ["Al", "2h", 0.5, 0.5, 0.1847]], "relaxed_in": "r²SCAN", "starting_structure": "a calculated one from the Alexandria database"}, "ground_state": {"method": "r²SCAN", "program": "dft", "energy_above_hull_meV_per_atom": 19, "magnetic_order": "antiferromagnetic"}, "notes_on_the_results": {"notes": ["With 2% less and more volume (steps of 0.02 in ln V), and the shape and atoms relaxed, in the same magnetic order, the pressure changes by +2.09 and −1.94 GPa, which is a bulk modulus of 101 GPa. Each 1% of volume changes a by 0.27% and c by 0.46%.", "The integral of the spin density's size, which is 1.16 μB per atom, changes by −2.25% when squeezed and by +2.09% when stretched, so d ln m/d ln V is 1.08."]}, "run_times": {"this_property": ["r²SCAN relaxation in a fixed cell, 7 runs (6 atoms, 972 k-points, spin-polarised): from 13 s (3 steps) to 19 s (4 steps) on 16 vCPUs (AMD EPYC), summing to 1.8 min."]}}